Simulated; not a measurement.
{"formula": "HgUO4", "space_group": "Cmmm", "property": "effective masses", "method": {"name": "r²SCAN+rVV10 without spin–orbit coupling or phonons, as the bare bands' conductivity masses, averaged over each edge's carriers at 300 K", "program": "The DFT code and BoltzTraP2 26.3.1"}, "notes": ["A carrier's mass is the harmonic mean over directions.", "The distance to the next band is the least at one k-point, among the states within 0.1 eV of the edge.", "In reality an actinide's 5f bands are much changed by spin–orbit coupling and by correlation, which are left out, so the figures for any edge that is made of them are only a rough guide.", "Coordinates of k are in the reciprocal axes of the conventional cell.", "The remaining notes are on the crystal's structure and ground state.", "Where empty 5f levels set the gap, that in r²SCAN+rVV10 can be far narrower than a hybrid functional's, and we haven't tested it against measurement.", "With spin–orbit coupling a gap in r²SCAN+rVV10 is usually too narrow, so it needn't be nearer the real one than the gap without."], "caution": "Some of these results are doubtful; see the notes after them.", "values": {"electron_mass_mₑ": 7.6, "electron_masses_by_direction_mₑ": {"along a": 5.0, "along c": 6.8, "along b": 22}, "electron_density_of_states_mass_mₑ": 7.5, "effective_density_of_conduction_states_at_300_K_per_cm3": 5.1e+20, "conduction_bottom_at": "zone-boundary point k = (0, 0, 0.5)", "distance_to_the_next_conduction_band_eV": 0.05, "hole_mass_mₑ": 2.4, "hole_masses_by_direction_mₑ": {"along b": 1.6, "along a": 1.9, "along c": 9.5}, "hole_density_of_states_mass_mₑ": 4.8, "effective_density_of_valence_states_at_300_K_per_cm3": 2.7e+20, "valence_top_at": "zone-boundary point k = (0.5, 0.5, 0)", "distance_to_the_next_valence_band_eV": 0.7}, "structure": {"cell": {"a": 6.677, "b": 7.367, "c": 3.686}, "sites": [["Hg", "2a", 0, 0, 0], ["U", "2c", 0.5, 0, 0.5], ["O", "4g", 0.3068, 0, 0], ["O", "4j", 0, 0.2487, 0.5]], "relaxed_in": "r²SCAN+rVV10", "starting_structure": "a calculated one, made by putting other elements into a structure from the Materials Project or the Crystallography Open Database and relaxing it with the learned potential PET-OMat"}, "ground_state": {"method": "r²SCAN+rVV10", "program": "dft", "energy_above_hull_meV_per_atom": 0, "magnetic_order": "none"}, "notes_on_the_results": {"on_the_method": {"known_error": "We have no test on bands as narrow as its electrons', whose masses depend strongly on the functional, and whose real carriers often hop as small polarons."}}, "run_times": {"this_property": ["r²SCAN+rVV10 single point with band energies, 2 runs (6 atoms, 90 k-points): 10 s (bands at 111 k-points) and 16 s (bands at 121 k-points) on 4 vCPUs (Intel Xeon).", "r²SCAN+rVV10 single point with band energies, 3 runs (6 atoms, 90 k-points): from 5 s (bands at 320 k-points) to 25 s (bands at 287 k-points) on 16 vCPUs, summing to 35 s.", "BoltzTraP2, band interpolation and Boltzmann transport (6 atoms, 4 bands, 479 irreducible k-points): 9 s on 4 vCPUs (Intel Xeon).", "Together these used 12 vCPU-minutes."]}}